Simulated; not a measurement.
{"material": "amorphous Zr₉₃Nb₇ oxide", "family": "optical oxide films and glasses", "design": {"base": "Zr", "second": "Nb", "second_percent": 7, "third": null, "third_percent": 0, "fourth": null, "fourth_percent": 0}, "nominal_atomic_percent": {"Nb": 2.31, "O": 67.05, "Zr": 30.64}, "method": "One cell of this glass, which learned potentials quenched from the melt and DFT then relaxed. One cell's values scatter about the glass's. Springs kept the hot anions from pairing. So fast a quench leaves more disorder than a real glass has, and the composition may really crystallise or unmix. VASP then calculated the cells in r²SCAN+rVV10 at one k-point, without spin. A cell counts as relaxed if no force is over 0.15 eV/Å. A learned potential proposes how the ions follow a strain or a field, and directions in which it slides are pinned. That can leave one cell's modulus a fifth too high. The moduli are Voigt's averages, an upper bound. Neighbours are counted within 1.32 times the cation's usual distance to its three nearest anions, and their means are over the cations. The mean bond length averages each kind of bond's median. The formation energy is from the elements' crystals and molecules, whose runs had their own cutoff and k-meshes, with no correction. The electrons' responses are plain r²SCAN's. The spectrum is of independent electrons on a finer mesh, with the empty bands raised by HSE06's shift. Tauc's line is fitted where α is 30,000 to 200,000 per cm, and no gap is given where it ends well below the cells' lowest transitions. The index is at 633 nm, from ε∞ in a finite field, with that spectrum's dispersion.", "check_against_measurements": {"summary": "Against measurements on dense films and bulk glasses of oxides and oxynitrides, this method's mean error, and its root-mean-square error in a change, were: density 1% low and 5% (45 cases); Young's modulus 18% low and 21% (29 cases); index 1% high and 3% (34 cases); dielectric constant κ 3% low and 37% (76 cases); Tauc gap 13% low and 23% (31 cases, and 1 with no value). Over amorphous materials of all sorts, they were 1% high and 2% for 50 bond lengths, and 1% high and 13% for 53 coordination numbers. No formation energy or thermal conductivity was compared.", "properties": {"density": {"bar": "met", "least_change_taken_as_resolved": "12%"}, "Young's modulus": {"bar": "missed, with an error in a change of 21% (23% among films), against a bar of 11% and 64% for predicting no change", "least_change_taken_as_resolved": "26%"}, "refractive index": {"bar": "missed, with an error in a change of 4.1% among films, against a bar of 3.5% and 19% for predicting no change", "least_change_taken_as_resolved": "7%"}, "dielectric constant κ": {"bar": "missed, with an error in a change of 37% (45% among films), against a bar of 15% and 90% for predicting no change", "least_change_taken_as_resolved": "57%"}, "Tauc gap": {"bar": "missed, with an error in a change of 23%, against a bar of 9% and 39% for predicting no change", "least_change_taken_as_resolved": "26%"}, "mean bond length": {"bar": "missed, with an error in a change of 2.7% among films, against a bar of 2% and 22% for predicting no change", "least_change_taken_as_resolved": "4%"}, "mean coordination number": {"bar": "missed, with an error in a change of 13% (15% among films), against a bar of 10% and 69% for predicting no change", "least_change_taken_as_resolved": "17%"}}}, "known_limit": "In the comparison with measurements, five of nine films with much La or Zr had a calculated κ of 1.6 to 1.8 times the measured one, though two of LaLuO₃ had a third too little. So a rise in κ that comes from adding either may not be real.", "atoms_in_the_cell": {"Nb": 2, "O": 67, "Zr": 31}, "density_g_per_cm3": 5.645, "youngs_modulus_gpa": 153.511, "mean_coordination": 6.667, "mean_bond_length_angstrom": 2.13, "formation_energy_ev_per_atom": -3.631, "static_dielectric_constant": 25.278, "refractive_index": 2.232, "tauc_gap_ev": 4.76, "bulk_modulus_gpa": 135.971, "shear_modulus_gpa": 58.51, "electronic_dielectric_constant": 4.803, "hse06_gap_between_levels_at_gamma_ev": 4.694, "failures": [], "structure_from_the_learned_potential": {"cubic_cell_side_angstrom": 10.627, "positions_angstrom": {"Nb": [[3.205, 10.421, 5.565], [9.769, 8.494, 8.6]], "O": [[7.094, 0.162, 9.371], [7.668, 5.423, 9.597], [0.526, 5.103, 7.06], [1.096, 2.661, 7.372], [9.812, 9.985, 9.84], [6.715, 2.31, 0.611], [7.375, 10.125, 3.83], [9.294, 9.575, 7.232], [9.679, 2.386, 4.25], [5.788, 6.525, 6.447], [3.509, 8.306, 0.781], [4.297, 9.593, 3.731], [1.324, 7.834, 3.156], [3.074, 4.276, 3.895], [6.86, 0.651, 6.219], [8.466, 4.356, 1.69], [9.011, 7.259, 1.88], [9.237, 1.896, 6.975], [7.276, 2.013, 3.494], [3.048, 5.572, 1.246], [8.232, 10.15, 1.186], [10.34, 4.675, 9.838], [0.611, 5.116, 4.402], [5.638, 4.667, 0.701], [0.474, 5.348, 1.733], [6.099, 5.688, 2.936], [8.683, 4.329, 6.677], [9.757, 1.537, 1.438], [1.352, 10.425, 6.315], [0.494, 7.498, 6.174], [9.091, 7.876, 4.811], [1.175, 2.826, 2.219], [3.833, 7.123, 3.173], [2.326, 0.64, 9.61], [4.707, 2.395, 9.393], [2.137, 3.182, 10.194], [3.592, 8.435, 8.136], [6.347, 3.096, 7.366], [1.878, 10.507, 3.894], [8.224, 2.889, 9.232], [6.194, 3.869, 4.882], [10.623, 7.259, 10.432], [5.41, 5.196, 8.492], [1.079, 8.565, 8.573], [1.307, 9.797, 0.887], [6.563, 8.016, 4.688], [8.789, 6.973, 7.612], [2.388, 5.996, 8.929], [6.722, 8.833, 7.569], [3.024, 0.99, 1.586], [6.409, 7.931, 1.837], [8.207, 7.988, 9.953], [3.275, 5.96, 5.961], [5.646, 7.462, 10.066], [10.465, 1.882, 9.624], [4.867, 2.43, 2.462], [1.646, 2.424, 4.947], [4.752, 10.206, 9.852], [4.105, 1.308, 4.677], [3.519, 3.514, 6.958], [10.164, 9.626, 2.883], [2.683, 8.475, 5.457], [5.672, 10.559, 1.623], [9.594, 10.537, 5.016], [3.73, 0.715, 7.287], [8.695, 5.316, 4.118], [4.865, 9.526, 6.081]], "Zr": [[7.582, 2.67, 5.845], [4.963, 6.552, 1.272], [6.567, 9.196, 0.218], [7.654, 7.002, 3.342], [8.936, 0.61, 3.104], [2.19, 7.231, 7.353], [6.699, 6.856, 8.414], [2.864, 2.226, 8.443], [2.102, 5.886, 3.019], [2.786, 9.283, 9.753], [0.446, 8.979, 4.746], [0.143, 1.375, 5.865], [2.85, 2.329, 3.275], [4.614, 7.655, 5.076], [6.41, 3.725, 9.53], [4.8, 1.378, 0.529], [2.737, 9.158, 2.464], [1.099, 1.487, 0.557], [7.801, 9.376, 5.764], [9.99, 8.901, 1.023], [9.105, 5.94, 0.267], [5.637, 10.512, 7.84], [9.934, 3.49, 8.204], [9.635, 6.018, 5.898], [5.172, 4.598, 6.509], [10.032, 4.026, 2.981], [1.623, 5.134, 10.465], [1.941, 4.214, 5.88], [8.62, 1.177, 10.29], [6.503, 3.756, 2.439], [5.696, 0.564, 3.537]]}}, "structure_relaxed_by_dft": {"cubic_cell_side_angstrom": 10.632, "positions_angstrom": {"Nb": [[3.199, 10.431, 5.583], [9.78, 8.509, 8.595]], "O": [[7.101, 0.165, 9.375], [7.681, 5.425, 9.595], [0.523, 5.112, 7.075], [1.096, 2.663, 7.376], [9.824, 9.994, 9.83], [6.712, 2.306, 0.613], [7.379, 10.105, 3.823], [9.307, 9.597, 7.232], [9.678, 2.386, 4.247], [5.762, 6.535, 6.462], [3.529, 8.322, 0.779], [4.295, 9.604, 3.733], [1.33, 7.846, 3.157], [3.065, 4.27, 3.906], [6.865, 0.648, 6.207], [8.478, 4.351, 1.689], [9.022, 7.261, 1.874], [9.234, 1.901, 6.983], [7.273, 2.0, 3.482], [3.054, 5.594, 1.258], [8.233, 10.15, 1.182], [10.355, 4.673, 9.847], [0.607, 5.132, 4.419], [5.638, 4.663, 0.696], [0.483, 5.346, 1.75], [6.115, 5.697, 2.923], [8.689, 4.337, 6.669], [9.778, 1.503, 1.426], [1.339, 10.419, 6.324], [0.476, 7.524, 6.208], [9.098, 7.892, 4.803], [1.181, 2.821, 2.218], [3.84, 7.135, 3.18], [2.341, 0.646, 9.619], [4.723, 2.375, 9.388], [2.149, 3.191, 10.21], [3.593, 8.435, 8.131], [6.348, 3.089, 7.36], [1.879, 10.515, 3.906], [8.23, 2.89, 9.235], [6.203, 3.877, 4.875], [0.01, 7.252, 10.446], [5.422, 5.188, 8.487], [1.087, 8.564, 8.595], [1.306, 9.794, 0.875], [6.564, 8.006, 4.711], [8.771, 6.997, 7.597], [2.396, 5.996, 8.938], [6.717, 8.847, 7.582], [3.021, 0.963, 1.601], [6.414, 7.948, 1.842], [8.235, 7.994, 9.954], [3.255, 5.967, 5.95], [5.662, 7.456, 10.079], [10.479, 1.892, 9.628], [4.859, 2.429, 2.461], [1.645, 2.409, 4.956], [4.764, 10.206, 9.853], [4.105, 1.304, 4.686], [3.516, 3.517, 6.964], [10.174, 9.631, 2.879], [2.681, 8.484, 5.463], [5.674, 10.562, 1.628], [9.593, 10.543, 5.013], [3.72, 0.715, 7.295], [8.702, 5.334, 4.111], [4.871, 9.546, 6.075]], "Zr": [[7.588, 2.672, 5.845], [4.972, 6.552, 1.269], [6.568, 9.208, 0.219], [7.655, 7.026, 3.335], [8.939, 0.604, 3.104], [2.187, 7.232, 7.36], [6.696, 6.863, 8.414], [2.863, 2.244, 8.46], [2.116, 5.9, 3.043], [2.788, 9.287, 9.755], [0.442, 8.979, 4.739], [0.136, 1.368, 5.873], [2.846, 2.322, 3.282], [4.607, 7.666, 5.076], [6.415, 3.721, 9.535], [4.799, 1.372, 0.537], [2.746, 9.185, 2.454], [1.099, 1.481, 0.558], [7.805, 9.373, 5.771], [9.996, 8.9, 1.02], [9.114, 5.931, 0.267], [5.64, 10.538, 7.842], [9.937, 3.498, 8.209], [9.638, 6.027, 5.902], [5.171, 4.601, 6.506], [10.039, 4.046, 2.995], [1.628, 5.148, 10.484], [1.933, 4.209, 5.888], [8.625, 1.18, 10.29], [6.508, 3.752, 2.439], [5.703, 0.551, 3.554]]}}, "run_times": ["melt and quench on the learned potential PET-MAD-S 1.6 (with VASP's single points, to correct its pressure), 6 runs (97 to 101 atoms): 8,192 to 9,155 s each on 4 vCPUs (AMD EPYC).", "r²SCAN+rVV10 relaxation in VASP, 6 runs (97 to 101 atoms): 340 to 525 s each on 16 vCPUs (AMD EPYC).", "r²SCAN response to a field in VASP, 4 runs (97 to 100 atoms): 1,529 to 2,640 s each on 16 vCPUs (AMD EPYC).", "r²SCAN+rVV10 force constants in VASP, 4 runs (97 to 100 atoms): 465 to 1,065 s each on 16 vCPUs (AMD EPYC, Intel Xeon).", "r²SCAN+rVV10 elastic constants in VASP, 6 runs (97 to 101 atoms): 803 to 1,331 s each on 16 vCPUs (AMD EPYC, Intel Xeon).", "HSE06 levels in VASP, 4 runs (97 to 100 atoms): 183 to 360 s each on 16 vCPUs (AMD EPYC, Intel Xeon).", "r²SCAN optical spectrum in VASP, 4 runs (97 to 100 atoms): 778 to 1,166 s each on 16 vCPUs (AMD EPYC)."]}